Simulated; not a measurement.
{"formula": "Ni5Rh4Cu", "space_group": "C2/m", "property": "plasma frequency and Fermi velocity", "method": {"name": "r²SCAN", "program": "The DFT code and BoltzTraP2 26.3.1", "known_error": "In our tests on 28 metals, its plasma frequencies missed the measured ones by 13% in the median and were mostly too high, most of all in the magnets Fe and FeSn, at 1.7 and 2.6 times the measured."}, "notes": ["BoltzTraP2 interpolated the bands from 10704 irreducible k-points. The sums over the Fermi surface are at 300 K, without spin–orbit coupling. The plasma frequency is Drude's, unscreened. All electrons are taken to have one mean free path λ, which isn't calculated. Correlations that make electrons heavier are left out.", "These are the figures of the magnetic order that is given, and can change much with that order.", "The remaining notes are on the crystal's structure and ground state.", "r²SCAN can give a metal moments that are too large, or that the real one lacks, and can choose the wrong order."], "caution": "The crystal's structure or ground state is in some doubt; see the notes after the results.", "structure": {"cell": {"a": 13.128, "b": 3.662, "c": 5.174, "beta": 101.99}, "sites": [["Ni", "2a", 0, 0, 0], ["Ni", "4i", 0.1969, 0, 0.098], ["Ni", "4i", 0.4002, 0, 0.7048], ["Rh", "4i", 0.2, 0, 0.6012], ["Rh", "4i", 0.4022, 0, 0.1924], ["Cu", "2c", 0, 0, 0.5]], "relaxed_in": "r²SCAN", "starting_structure": "a calculated one from the Alexandria database"}, "values": {"plasma_frequency_eV": 4.89, "rms_fermi_velocity_1e5_m_per_s": 3.31, "resistivity_times_mean_free_path_1e-16_ohm_m2": 8.84, "lowest_plasma_frequency_eV": 4.34, "highest_plasma_frequency_eV": 5.21, "resistivity_times_mean_free_path_along_best_axis_1e-16_ohm_m2": 8.18, "resistivity_times_mean_free_path_along_worst_axis_1e-16_ohm_m2": 10.5, "spin_polarisation_of_current_percent": 39}, "ground_state": {"method": "r²SCAN", "program": "dft", "energy_above_hull_meV_per_atom": 51, "magnetic_order": "ferromagnetic"}, "notes_on_the_results": {"notes": ["The plasma frequency is 5.21 eV at 2° from c, 5.06 along b and 4.34 at 2° from the normal to the bc plane, with a root mean square of 4.89.", "The resistivity times λ is 8.18 × 10⁻¹⁶ Ω m² at 3° from c, 8.20 along b and 10.5 at 3° from the normal to the bc plane, with a harmonic mean of 8.84.", "The mean plasma frequency is 4.07 eV for the majority spin and 2.71 eV for the minority spin, which add in squares. In these sums the two spins have 0.19 and 0.82 states per eV and atom, with root-mean-square velocities of 6.31 and 2.04 × 10⁵ m/s. With one relaxation time, the current's spin polarisation is 39%, in favour of the majority spin.", "The remaining notes are on the crystal's structure and ground state.", "The ground state leaves out spin–orbit coupling, which is strong on Rh, and can change or remove the moments, and with them the order and any gap."]}, "run_times": {"this_property": ["r²SCAN single point with band energies, 49 runs (10 atoms, 768 k-points, spin-polarised): from 36 s (bands at 176 k-points) to 2.4 min (bands at 382 k-points) on 16 vCPUs, summing to 62 min.", "BoltzTraP2, band interpolation and Boltzmann transport, 3 runs (10 atoms): from 13 s (22 bands, 176 irreducible k-points) to 23 s (24 bands, 1,318 irreducible k-points) on 4 vCPUs (AMD EPYC), summing to 53 s.", "BoltzTraP2, band interpolation and Boltzmann transport, 2 runs (10 atoms, 24 bands): 72 s (3,774 irreducible k-points) and 6.1 min (10,704 irreducible k-points) on 32 vCPUs (AMD EPYC).", "Together these used 20 vCPU-hours."]}}